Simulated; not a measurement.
{"formula": "KCaBe2(BO3)2F", "space_group": "P-31c", "property": "infrared spectrum", "method": {"name": "r²SCAN, from the harmonic vibrations at Γ and the Born charges", "program": "dft", "known_error": "In our tests of r²SCAN on 200 measured infrared and Raman lines of 41 crystals, half of the frequencies were within 1.6% and nine in ten within 7%, soft ones worst, but no intensity was compared with a measurement."}, "notes": ["By symmetry, the optical modes are 5A1g + 12Eg, seen in Raman spectra alone; 7A2u + 13Eu, seen in infrared spectra alone; and 6A1u + 7A2g, seen in neither.", "Only a few kinds of bond are examined in naming a mode's motion, so it may also stretch others.", "The lines are at their harmonic, transverse frequencies. Stability away from Γ wasn't calculated. Intensities are areas, averaged over directions and for a mole of the formula as it's written. A relative one has the largest as 100, and is null where symmetry forbids the line. Brackets give the direction of the field that is absorbed. Only the main shares of the kinetic energy are given.", "The remaining notes are on the crystal's structure and ground state.", "The gap in r²SCAN is typically 20 to 30% too narrow, by our tests."], "structure": {"cell": {"a": 4.709, "c": 14.563}, "sites": [["K", "2a", 0, 0, 0.25], ["Ca", "2b", 0, 0, 0], ["Be", "4f", "1/3", "2/3", 0.1332], ["B", "4f", "1/3", "2/3", 0.6055], ["O", "12i", 0.0223, 0.3984, 0.6044], ["F", "2c", "1/3", "2/3", 0.25]], "relaxed_in": "r²SCAN", "starting_structure": "a measured one from the Crystallography Open Database"}, "values": {"infrared_active_lines": 20, "strongest_line_cm-1": 1259, "its_intensity_km_per_mol": 4584, "total_intensity_km_per_mol": 9744, "highest_polar_longitudinal_frequency_cm-1": 1402, "lines": [{"frequency_cm-1": 60, "symmetry": "Eu (⊥ c)", "relative_intensity": 0, "raman_active": false, "kinetic_energy": "O 52%, Ca 31%"}, {"frequency_cm-1": 77, "symmetry": "Eg", "relative_intensity": null, "raman_active": true, "kinetic_energy": "K 41%, O 34%"}, {"frequency_cm-1": 106, "symmetry": "Eu (⊥ c)", "relative_intensity": 0, "raman_active": false, "kinetic_energy": "O 51%, F 19%"}, {"frequency_cm-1": 139, "symmetry": "Eg", "relative_intensity": null, "raman_active": true, "kinetic_energy": "O 77%", "motion": "shifts BO₃ groups"}, {"frequency_cm-1": 145, "symmetry": "A2g", "relative_intensity": null, "raman_active": false, "kinetic_energy": "K 55%, O 27%"}, {"frequency_cm-1": 148, "symmetry": "Eu (⊥ c)", "relative_intensity": 0, "raman_active": false, "kinetic_energy": "K 42%, O 28%, Ca 21%"}, {"frequency_cm-1": 154, "symmetry": "A1u", "relative_intensity": null, "raman_active": false, "kinetic_energy": "O 51%, Ca 31%", "motion": "shifts BO₃ groups"}, {"frequency_cm-1": 167, "symmetry": "Eg", "relative_intensity": null, "raman_active": true, "kinetic_energy": "O 48%, K 37%"}, {"frequency_cm-1": 184, "symmetry": "A2u (∥ c)", "relative_intensity": 3, "raman_active": false, "kinetic_energy": "K 78%"}, {"frequency_cm-1": 186, "symmetry": "Eu (⊥ c)", "relative_intensity": 6, "raman_active": false, "kinetic_energy": "O 45%, Ca 29%, K 23%"}, {"frequency_cm-1": 188, "symmetry": "Eg", "relative_intensity": null, "raman_active": true, "kinetic_energy": "F 49%, O 28%, K 21%"}, {"frequency_cm-1": 221, "symmetry": "A2g", "relative_intensity": null, "raman_active": false, "kinetic_energy": "K 44%, O 31%"}, {"frequency_cm-1": 229, "symmetry": "Eu (⊥ c)", "relative_intensity": 4, "raman_active": false, "kinetic_energy": "Ca 51%, F 29%"}, {"frequency_cm-1": 247, "symmetry": "A1g", "relative_intensity": null, "raman_active": true, "kinetic_energy": "O 73%, B 18%", "motion": "shifts BO₃ groups"}, {"frequency_cm-1": 263, "symmetry": "A2u (∥ c)", "relative_intensity": 7, "raman_active": false, "kinetic_energy": "Ca 67%, O 20%"}, {"frequency_cm-1": 293, "symmetry": "Eu (⊥ c)", "relative_intensity": 3, "raman_active": false, "kinetic_energy": "O 65%, Ca 29%"}, {"frequency_cm-1": 299, "symmetry": "Eg", "relative_intensity": null, "raman_active": true, "kinetic_energy": "O 94%", "motion": "turns BO₃ groups"}, {"frequency_cm-1": 316, "symmetry": "A1u", "relative_intensity": null, "raman_active": false, "kinetic_energy": "O 50%, Ca 45%"}, {"frequency_cm-1": 332, "symmetry": "Eu (⊥ c)", "relative_intensity": 0, "raman_active": false, "kinetic_energy": "O 52%, F 35%"}, {"frequency_cm-1": 342, "symmetry": "Eg", "relative_intensity": null, "raman_active": true, "kinetic_energy": "O 64%, F 33%", "motion": "turns BO₃ groups"}, {"frequency_cm-1": 359, "symmetry": "A2u (∥ c)", "relative_intensity": 1, "raman_active": false, "kinetic_energy": "O 63%, F 31%", "motion": "turns BO₃ groups"}, {"frequency_cm-1": 365, "symmetry": "A2g", "relative_intensity": null, "raman_active": false, "kinetic_energy": "O 73%, F 24%", "motion": "turns BO₃ groups"}, {"frequency_cm-1": 408, "symmetry": "A1g", "relative_intensity": null, "raman_active": true, "kinetic_energy": "O 93%", "motion": "turns BO₃ groups"}, {"frequency_cm-1": 417, "symmetry": "A1u", "relative_intensity": null, "raman_active": false, "kinetic_energy": "O 64%, Ca 23%", "motion": "turns BO₃ groups"}, {"frequency_cm-1": 484, "symmetry": "A2u (∥ c)", "relative_intensity": 6, "raman_active": false, "kinetic_energy": "F 44%, Be 25%, O 16%", "motion": "stretches Be–F"}, {"frequency_cm-1": 488, "symmetry": "A2g", "relative_intensity": null, "raman_active": false, "kinetic_energy": "F 55%, O 38%"}, {"frequency_cm-1": 510, "symmetry": "A2u (∥ c)", "relative_intensity": 12, "raman_active": false, "kinetic_energy": "Be 63%, O 24%"}, {"frequency_cm-1": 602, "symmetry": "A2g", "relative_intensity": null, "raman_active": false, "kinetic_energy": "Be 68%, B 20%", "motion": "stretches Be–F"}, {"frequency_cm-1": 637, "symmetry": "Eu (⊥ c)", "relative_intensity": 17, "raman_active": false, "kinetic_energy": "O 71%, Be 21%", "motion": "bends BO₃ groups"}, {"frequency_cm-1": 638, "symmetry": "Eu (⊥ c)", "relative_intensity": 1, "raman_active": false, "kinetic_energy": "O 71%, Be 21%", "motion": "bends BO₃ groups"}, {"frequency_cm-1": 638, "symmetry": "Eg", "relative_intensity": null, "raman_active": true, "kinetic_energy": "O 72%, Be 21%", "motion": "bends BO₃ groups"}, {"frequency_cm-1": 639, "symmetry": "Eg", "relative_intensity": null, "raman_active": true, "kinetic_energy": "O 72%, Be 20%", "motion": "bends BO₃ groups"}, {"frequency_cm-1": 639, "symmetry": "A1g", "relative_intensity": null, "raman_active": true, "kinetic_energy": "Be 70%, B 26%"}, {"frequency_cm-1": 655, "symmetry": "A1u", "relative_intensity": null, "raman_active": false, "kinetic_energy": "Be 72%, B 24%"}, {"frequency_cm-1": 742, "symmetry": "A2u (∥ c)", "relative_intensity": 5, "raman_active": false, "kinetic_energy": "B 78%, O 22%", "motion": "bends BO₃ groups"}, {"frequency_cm-1": 780, "symmetry": "A2g", "relative_intensity": null, "raman_active": false, "kinetic_energy": "B 59%, O 31%", "motion": "bends BO₃ groups"}, {"frequency_cm-1": 783, "symmetry": "A1g", "relative_intensity": null, "raman_active": true, "kinetic_energy": "B 55%, O 32%", "motion": "bends BO₃ groups"}, {"frequency_cm-1": 789, "symmetry": "A1u", "relative_intensity": null, "raman_active": false, "kinetic_energy": "B 56%, O 33%", "motion": "bends BO₃ groups"}, {"frequency_cm-1": 817, "symmetry": "Eu (⊥ c)", "relative_intensity": 43, "raman_active": false, "kinetic_energy": "Be 67%, O 30%", "motion": "stretches Be–O"}, {"frequency_cm-1": 818, "symmetry": "Eu (⊥ c)", "relative_intensity": 3, "raman_active": false, "kinetic_energy": "Be 67%, O 30%", "motion": "stretches Be–O"}, {"frequency_cm-1": 821, "symmetry": "Eg", "relative_intensity": null, "raman_active": true, "kinetic_energy": "Be 67%, O 30%", "motion": "stretches Be–O"}, {"frequency_cm-1": 822, "symmetry": "Eg", "relative_intensity": null, "raman_active": true, "kinetic_energy": "Be 67%, O 30%", "motion": "stretches Be–O"}, {"frequency_cm-1": 1001, "symmetry": "A2u (∥ c)", "relative_intensity": 0, "raman_active": false, "kinetic_energy": "O 99%", "motion": "stretches B–O symmetrically"}, {"frequency_cm-1": 1001, "symmetry": "A2g", "relative_intensity": null, "raman_active": false, "kinetic_energy": "O 99%", "motion": "stretches B–O symmetrically"}, {"frequency_cm-1": 1004, "symmetry": "A1g", "relative_intensity": null, "raman_active": true, "kinetic_energy": "O 98%", "motion": "stretches B–O symmetrically"}, {"frequency_cm-1": 1005, "symmetry": "A1u", "relative_intensity": null, "raman_active": false, "kinetic_energy": "O 98%", "motion": "stretches B–O symmetrically"}, {"frequency_cm-1": 1258, "symmetry": "Eu (⊥ c)", "relative_intensity": 0, "raman_active": false, "kinetic_energy": "B 73%, O 26%", "motion": "stretches B–O antisymmetrically"}, {"frequency_cm-1": 1259, "symmetry": "Eu (⊥ c)", "relative_intensity": 100, "raman_active": false, "kinetic_energy": "B 73%, O 26%", "motion": "stretches B–O antisymmetrically"}, {"frequency_cm-1": 1268, "symmetry": "Eg", "relative_intensity": null, "raman_active": true, "kinetic_energy": "B 74%, O 26%", "motion": "stretches B–O antisymmetrically"}, {"frequency_cm-1": 1270, "symmetry": "Eg", "relative_intensity": null, "raman_active": true, "kinetic_energy": "B 74%, O 26%", "motion": "stretches B–O antisymmetrically"}]}, "ground_state": {"method": "r²SCAN", "program": "dft", "energy_above_hull_meV_per_atom": 0, "magnetic_order": "none"}, "notes_on_the_results": {"notes": ["The Born charges, as means over directions and each element's atoms, are 1.21 for K, 2.36 for Ca, 1.96 for Be, 2.03 for B, −1.72 for O and −1.22 for F. A line's dipole needn't follow from the mean Born charges, since their principal values run from 0.59 to 2.75 for B, from −2.54 to −1.06 for O and from −1.89 to −0.88 for F."]}, "run_times": {"this_property": ["r²SCAN DFPT Γ-point phonons, permittivity and Born charges with their ground state (26 atoms, 48 k-points, further k-points of its own for the field's response): 40 s on 16 vCPUs (AMD EPYC)."]}}